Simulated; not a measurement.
{"formula": "Ag2MnFe2(PO4)3", "space_group": "C2/c", "property": "band gap", "method": {"name": "HSE06, without phonons or spin–orbit coupling", "program": "dft", "known_error": "In our tests on 44 magnetic insulators of 3d metals, HSE06 missed the measured gap, mostly an edge of absorption, by 0.7 eV on average, and was usually too wide."}, "notes": ["Whether the gap is direct is judged in the zone of the magnetic cell, which is twice as large as the crystal's primitive cell and folds its bands.", "HSE06 can hold up moments and open a false gap in a compound that is really a metal, as many with one d electron or a mixed valence are.", "The remaining notes are on the crystal's structure and ground state.", "r²SCAN+U can choose the wrong magnetic order, or give one to a crystal that really has none."], "structure": {"cell": {"a": 12.056, "b": 12.627, "c": 6.536, "beta": 114.04}, "sites": [["Ag", "4a", 0, 0, 0], ["Ag", "4e", 0, 0.4923, 0.25], ["Mn", "4e", 0, 0.7668, 0.25], ["Fe", "8f", 0.2211, 0.3369, 0.6242], ["P", "4e", 0, 0.2141, 0.25], ["P", "8f", 0.2363, 0.3916, 0.1184], ["O", "8f", 0.0442, 0.2841, 0.4631], ["O", "8f", 0.102, 0.1412, 0.2504], ["O", "8f", 0.1289, 0.1026, 0.8334], ["O", "8f", 0.1643, 0.3361, 0.8903], ["O", "8f", 0.1784, 0.4978, 0.6061], ["O", "8f", 0.2222, 0.3259, 0.3071]], "relaxed_in": "r²SCAN+U (U = 1.7 eV on Mn and 2.5 eV on Fe)", "starting_structure": "a calculated one from the Materials Project"}, "values": {"band_gap_eV": 1.11, "gap_type": "direct", "least_direct_gap_eV": 1.11, "sizes_of_the_largest_moments_within_atomic_spheres_μB": {"Mn": 4.3, "Fe": 3.79}}, "ground_state": {"method": "r²SCAN+U", "program": "dft", "energy_above_hull_meV_per_atom": 4, "band_gap_eV": 0.52, "magnetic_order": "antiferromagnetic"}, "run_times": {"this_property": ["HSE06 single point with band energies (80 atoms, 6 k-points, bands at 3 k-points, spin-polarised): 1.8 min on 32 vCPUs (AMD EPYC)."]}}